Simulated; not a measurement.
{"material": "amorphous Co₄₀Fe₄₀B₂₀", "nominal_atomic_percent": {"B": 20, "Co": 40, "Fe": 40}, "how_its_cells_were_made": "The learned potential PET-OMat-S 1.0 cooled 4 melts of about 100 atoms (starting temperature 2600 to 2800 K) at 72 to 77 K/ps, with its pressure corrected to DFT's, to 45% of their starting temperature, and then to 300 K in a few ps. VASP, in r²SCAN at one k-point, with collinear spin from a ferromagnetic start, then relaxed each glass's atoms and volume at 0 K. So fast a quench leaves more disorder than a real glass has, and the composition may really crystallise or unmix.", "cell": "Number 1 of 4. One cell's values scatter about the glass's.", "atoms_in_the_cell": {"B": 20, "Co": 40, "Fe": 40}, "structure": {"method": "A learned potential's quench, relaxed in r²SCAN by VASP.", "cubic_cell_side_angstrom": 10.075, "positions_angstrom": {"B": [[8.84, 8.25, 8.12], [8.24, 0.58, 8.68], [0.48, 7.78, 8.26], [9.28, 6.45, 5.46], [7.02, 6.93, 1.45], [7.15, 4.17, 0.15], [4.01, 8.8, 5.83], [7.68, 9.34, 7.38], [5.68, 0.92, 0.52], [6.66, 6.08, 6.91], [9.73, 1.31, 1.47], [8.69, 7.31, 1.98], [5.76, 5.17, 4.03], [8.94, 3.62, 4.54], [1.92, 9.5, 0.2], [10.03, 9.68, 5.12], [6.07, 9.37, 0.84], [1.61, 4.02, 6.82], [2.89, 3.32, 9.77], [5.69, 8.1, 9.7]], "Co": [[2.62, 7.37, 6.87], [4.35, 8.25, 8.05], [7.58, 7.65, 5.76], [5.48, 2.3, 7.27], [9.51, 6.89, 9.83], [1.96, 9.33, 8.17], [5.6, 8.74, 4.2], [6.75, 7.74, 8.02], [3.31, 7.66, 4.29], [9.46, 0.3, 3.22], [5.67, 5.32, 1.94], [9.24, 7.93, 3.97], [3.81, 1.68, 1.43], [7.13, 2.29, 9.25], [2.66, 2.63, 3.17], [9.61, 0.04, 7.16], [1.29, 2.88, 1.01], [0.18, 7.96, 6.29], [9.32, 1.77, 5.33], [0.93, 5.86, 7.75], [7.35, 1.12, 6.9], [1.11, 3.5, 8.65], [2.89, 5.31, 8.88], [5.19, 7.91, 1.96], [1.2, 3.67, 4.88], [5.53, 1.21, 5.05], [8.99, 2.55, 7.55], [7.74, 8.36, 0.08], [3.06, 5.19, 6.21], [5.81, 9.35, 6.46], [4.02, 9.48, 10.04], [5.61, 0.46, 2.55], [1.91, 7.51, 9.83], [1.33, 6.34, 4.79], [6.76, 6.06, 9.7], [6.24, 10.02, 8.86], [8.44, 5.42, 1.37], [8.55, 3.04, 1.19], [0.67, 6.79, 2.08], [3.7, 4.93, 4.0]], "Fe": [[8.65, 6.25, 7.54], [1.32, 8.76, 3.68], [7.86, 0.61, 0.84], [5.13, 4.15, 9.57], [7.07, 4.19, 7.77], [7.56, 5.22, 5.31], [7.2, 2.86, 5.4], [1.28, 1.8, 6.94], [1.49, 4.65, 2.76], [9.46, 5.42, 3.66], [4.88, 5.86, 7.85], [9.64, 4.37, 6.39], [7.44, 4.11, 3.09], [2.85, 8.72, 1.89], [10.02, 9.54, 9.43], [5.09, 3.01, 3.52], [6.06, 2.76, 1.33], [3.81, 0.55, 7.19], [1.64, 0.68, 1.88], [10.03, 8.92, 1.53], [7.53, 1.67, 3.2], [7.05, 6.79, 3.52], [9.06, 4.41, 9.19], [5.19, 6.82, 5.56], [3.08, 6.41, 2.25], [3.59, 4.14, 1.45], [1.32, 1.19, 4.4], [3.6, 0.22, 3.89], [4.23, 6.62, 0.14], [2.16, 1.3, 9.34], [3.39, 3.26, 7.73], [10.01, 2.74, 3.01], [2.05, 9.53, 5.83], [7.79, 9.87, 4.96], [1.15, 5.19, 0.37], [9.75, 1.81, 9.56], [7.49, 8.98, 2.5], [4.52, 1.85, 9.28], [3.33, 2.51, 5.45], [5.26, 4.25, 5.93]]}}, "density": {"method": "The volume that VASP's r²SCAN gave after the learned potential's quench.", "known_error": "Against 31 measured amorphous metals it was 3% high on average, and its root-mean-square error in a change was 9%.", "g_per_cm3": 7.81}}